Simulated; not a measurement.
{"formula": "CsVCl3", "space_group": "P6_3/mmc", "property": "band gap and magnetic moments under pressure", "method": {"name": "r²SCAN+U+rVV10 (U = 1 eV on V), from cells of slightly less and more volume with the shape and atoms relaxed, at 0 K", "program": "dft", "known_error": "In our tests of r²SCAN on nine mostly stiff crystals without moments, the gap's dE/d ln V was on average 1.0 eV from the measured one and its dE/dP 7 meV per GPa, though a soft crystal's error per GPa can be many times that, and those tests say nothing of a magnet's slopes."}, "notes": ["The remaining notes are on the crystal's structure and ground state.", "In our tests on five chlorides and bromides, the gap in r²SCAN with a U was up to 1.5 eV too narrow.", "r²SCAN+U+rVV10 can choose the wrong magnetic order, or give one to a crystal that really has none."], "caution": "Some of these results are doubtful; see the notes after them.", "values": {"gap_slope_with_pressure_meV_per_GPa": -17.5, "gap_slope_with_log_volume_eV": 0.37, "least_direct_gap_slope_with_log_volume_eV": 0.37, "log_moment_slope_with_log_volume": 0.09, "hydrostatic_bulk_modulus_GPa": 21.4}, "structure": {"cell": {"a": 7.182, "c": 6.005}, "sites": [["Cs", "2c", "1/3", "2/3", 0.25], ["V", "2a", 0, 0, 0], ["Cl", "6h", 0.8404, 0.6808, 0.25]], "relaxed_in": "r²SCAN+U+rVV10 (U = 1 eV on V)", "starting_structure": "a measured one from the Crystallography Open Database"}, "ground_state": {"method": "r²SCAN+U+rVV10", "program": "dft", "energy_above_hull_meV_per_atom": 0, "band_gap_eV": 3.33, "magnetic_order": "antiferromagnetic"}, "notes_on_the_results": {"notes": ["With 2% less and more volume (steps of 0.02 in ln V), and the shape and atoms relaxed, in the same magnetic order, the pressure changes by +0.46 and −0.40 GPa, which is a bulk modulus of 21.4 GPa. Each 1% of volume changes a by 0.37% and c by 0.26%.", "The r²SCAN+U+rVV10 gap changes by −8 meV when squeezed and by +7 meV when stretched, so dE/d ln V is 0.37 eV and dE/dP is −17.5 meV per GPa.", "The gap stays direct, so the least direct gap has nearly the same slope.", "The integral of the spin density's size, which is 0.60 μB per atom, changes by −0.18% when squeezed and by +0.17% when stretched, so d ln m/d ln V is 0.09.", "A slope of under 1 eV in the volume is within the method's error, so even its sign is unsure.", "The remaining notes are on the crystal's structure and ground state.", "An estimate puts this formula's other structure higher. It rests on a stored DFT result in the DFT code's r²SCAN+U, shifted by a fit to the scale of the DFT code's r²SCAN+U+rVV10. Only the shift depends on a structure that a learned potential relaxed."]}, "run_times": {"this_property": ["r²SCAN+U+rVV10 relaxation in a fixed cell, 6 runs (20 atoms, 72 k-points, spin-polarised): from 19 s (1 step) to 32 s (3 steps) on 16 vCPUs (AMD EPYC), summing to 2.4 min.", "r²SCAN+U+rVV10 single point with band energies, 3 runs (20 atoms, 72 k-points, spin-polarised): from 20 s (bands at 33 k-points) to 36 s (bands at 25 k-points) on 16 vCPUs (AMD EPYC), summing to 77 s.", "Together these used 59 vCPU-minutes."]}}